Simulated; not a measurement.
{"formula": "HfNb2Ga2", "space_group": "P4/mbm", "property": "relaxed structure and formation energy", "method": {"name": "r²SCAN", "program": "dft", "known_error": "On alloys and other crystals with few anions or none in our tests, it missed measured formation enthalpies by 0.05 eV per atom and volumes by 1.5% on average. Its competing phases and elements may have used any of our builds. Put on one zero, their energies agreed within 0.13 meV per atom in nine of ten, but about one magnetic run in fifty ended in another state."}, "notes": ["A learned potential took the relaxation's first steps, and DFT finished it. No distortion of lower symmetry was looked for, except any that an order of spins or orbitals brings, so the crystal may be unstable against one.", "The values with spin–orbit coupling rest on a further run, with no atom moved. All the others leave it out.", "The hull is built from a list of measured and predicted phases of these elements, in the same method. Most of those were relaxed by a learned potential and then loosely by DFT, which in a few left the potential's cell as it was.", "In our tests the cohesive energies of 22 transition metals missed by 0.4 eV per atom on average, and a compound carries its elements' errors in proportion.", "The states at the Fermi level are averaged over about 0.1 eV.", "The formation energy is relative to hcp Hf, bcc Nb and α-Ga.", "Our list of phases has no other structure of this formula, so none was compared."], "values": {"formation_energy_eV_per_atom": -0.479, "energy_above_hull_meV_per_atom": 21, "cohesive_energy_eV_per_atom": 5.46, "band_gap_eV": 0.0, "states_at_fermi_level_per_eV_per_atom": 0.61, "unenhanced_sommerfeld_coefficient_mJ_per_K2_per_mol_of_atoms": 1.43, "density_g_per_cm3": 9.61, "volume_Å3_per_atom": 17.41, "magnetic_order": "none", "formation_energy_with_spin_orbit_eV_per_atom": -0.481, "band_gap_with_spin_orbit_eV": 0.0, "states_at_fermi_level_with_spin_orbit_per_eV_per_atom": 0.61, "dimensions_of_bonding": 3, "is_polar": false, "nearest_neighbours_Å": {"Ga–Ga": 2.48, "Nb–Ga": 2.66, "Hf–Ga": 2.79}, "neighbours": {"Hf": "4 Ga at 2.79 Å, 8 Nb at 3.14 Å and 2 Hf at 3.49 Å", "Nb": "6 Ga (2 at 2.66 and 4 at 2.76 Å), 4 Hf at 3.14 Å and 3 Nb (1 at 3.48 and 2 at 3.49 Å)", "Ga": "1 Ga at 2.48 Å, 6 Nb (2 at 2.66 and 4 at 2.76 Å) and 2 Hf at 2.79 Å"}, "lowest_mixture_of_other_formulas": [{"formula": "Hf3Nb2Ga3", "space_group": "P6_3/mcm", "share_of_atoms": 0.4, "formation_energy_eV_per_atom": -0.536, "structure_is_from": "the Materials Project"}, {"formula": "Nb3Ga2", "space_group": "P4/mbm", "share_of_atoms": 0.375, "formation_energy_eV_per_atom": -0.449, "structure_is_from": "the Materials Project"}, {"formula": "Hf2Nb3Ga4", "space_group": "P2_1/c", "share_of_atoms": 0.225, "formation_energy_eV_per_atom": -0.523, "structure_is_from": "Alexandria"}], "energy_above_that_mixture_meV_per_atom": 21}, "structure": {"cell": {"a": 7.059, "c": 3.493}, "sites": [["Hf", "2a", 0, 0, 0], ["Nb", "4h", 0.1743, 0.6743, 0.5], ["Ga", "4g", 0.3757, 0.8757, 0]], "relaxed_in": "r²SCAN", "before_relaxation": {"source": "a calculated one from the Alexandria database", "space_group": "P4/mbm", "cell": {"a": 7.106, "c": 3.505}, "sites": [["Hf", "2a", 0, 0, 0], ["Nb", "4h", 0.1746, 0.6746, 0.5], ["Ga", "4g", 0.3755, 0.8755, 0]]}}, "notes_on_the_results": {"notes": ["The relaxed crystal is itself among the listed phases, one from Alexandria.", "No lower state came from starting with parallel or opposed spins."]}, "run_times": {"relaxation_and_ground_state": ["The learned potential PET-MAD, first guess at the structure, which DFT may not use (10 atoms): 12 s on 4 vCPUs (Intel Xeon).", "r²SCAN single point, 11 runs: from 9 s (10 atoms, 180 k-points, light settings) to 42 s (20 atoms, 96 k-points, spin-polarised, light settings) on 4 vCPUs (AMD EPYC), summing to 3.8 min.", "r²SCAN single point (20 atoms, 96 k-points, spin-polarised, light settings): 17 s on 16 vCPUs (AMD EPYC).", "r²SCAN relaxation (10 atoms, 216 k-points, 4 steps): 10 s on 4 vCPUs (AMD EPYC).", "r²SCAN relaxation (10 atoms, 504 k-points, 3 steps): 8 s on 16 vCPUs (AMD EPYC).", "r²SCAN single point with band energies (10 atoms, 252 k-points, bands at 148 k-points): 10 s on 16 vCPUs (AMD EPYC).", "r²SCAN single point with density of states (10 atoms, 108 k-points, 864-point k-mesh for the density of states): 18 s on 4 vCPUs (AMD EPYC).", "r²SCAN+SOC single point with density of states (10 atoms, 108 k-points, 864-point k-mesh for the density of states): 23 s on 16 vCPUs (AMD EPYC).", "Together these used 33 vCPU-minutes."]}}